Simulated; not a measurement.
{"formula": "SrCaF4", "space_group": "R-3m", "property": "surface energy and band edges", "of": {"face": "(0 0 0 1)", "terminations": ["F, with Ca at 0.73 Å beneath it as cut", "F, with Sr at 0.89 Å beneath it as cut"]}, "method": {"name": "r²SCAN on a slab, with HSE06 for the band edges that are marked so", "program": "dft", "known_error": "In our tests on ten faces, ionisation energies were on average 0.4 eV off in HSE06 and 0.8 in r²SCAN, and up to 1.1 and 1.7 too low (MgO), and seven faces' affinities 0.3 and 0.4 eV off on average, and up to 0.9 and 1.2; the surface energy is untested."}, "notes": ["The band edges are the crystal's own, and leave out the face's states in the gap, which either side may hold.", "The cut breaks 7.3 Ca–F (2.34 Å) and 7.3 Sr–F (2.51 Å) bonds per nm², for the two new faces together.", "The slab's two sides differ, so its energy and stress are their means, and any pair of numbers is in the order of the terminations.", "The slab is bare and stoichiometric. A learned potential (PET-OMat) chose its cut and starting positions, from which r²SCAN relaxed it, with its middle held. A reconstruction may have been missed.", "The remaining notes are on the crystal's structure and ground state.", "The gap of a halide in r²SCAN is typically 25 to 35% too narrow, by our tests."], "caution": "Some of these results are doubtful; see the notes after them.", "structure": {"cell": {"a": 3.979, "c": 19.408}, "sites": [["Sr", "3a", 0, 0, 0], ["Ca", "3b", 0, 0, 0.5], ["F", "6c", 0, 0, 0.1292], ["F", "6c", 0, 0, 0.3794]], "relaxed_in": "r²SCAN", "starting_structure": "a calculated one from the Alexandria database", "slab": {"atoms": 18, "thickness_A": 19.4, "surface_cell": {"a": 3.98, "b": 3.98, "gamma": 120.0}}}, "values": {"mean_surface_energy_J_per_m2": 0.48, "ionisation_energy_eV": [8.42, 8.21], "electron_affinity_eV": [0.8, 0.59], "ionisation_energy_hse06_eV": [9.47, 9.27], "electron_affinity_hse06_eV": [0.43, 0.23], "filled_surface_states_above_valence_top_eV": 0.31, "empty_surface_states_below_conduction_bottom_eV": 0.2, "mean_tensile_surface_stress_averaged_over_directions_N_per_m": 1.4, "outer_atoms_move_out_from_slab_middle_A": [{"F": -0.01}, {"F": -0.04}]}, "ground_state": {"method": "r²SCAN", "program": "dft", "energy_above_hull_meV_per_atom": 15, "magnetic_order": "none"}, "notes_on_the_results": {"notes": ["The lowest of the face's empty states lies only 0.79 eV under the lower of the two vacuum levels. If it's on that side, it may reach well outside the face.", "The gap is wider than any in our tests, so the band edges may be off by more than in those."]}, "run_times": {"this_property": ["The learned potential PET-OMat, first guess at the structure, which DFT may not use (6 atoms): 10 s on 4 vCPUs (AMD EPYC).", "The learned potential PET-OMat, screening and relaxations of candidate slabs, 3 runs (at most 128 atoms): from 42 s (1 face) to 4.6 min (13 faces) on 16 vCPUs (AMD EPYC), summing to 6.6 min.", "r²SCAN relaxation in a fixed cell, 4 runs (cell with vacuum): from 13 s (30 atoms, 15 k-points, 4 steps) to 29 s (42 atoms, 10 k-points, 5 steps) on 16 vCPUs (AMD EPYC), summing to 81 s.", "r²SCAN relaxation in a fixed cell, 2 runs (25 k-points, cell with vacuum): 13 s (12 atoms, 4 steps) and 16 s (18 atoms, 3 steps) on 4 vCPUs (AMD EPYC).", "r²SCAN single point, 10 runs: from 6 s (6 atoms, 144 k-points) to 34 s (30 atoms, 18 k-points, cell with vacuum) on 4 vCPUs (AMD EPYC), summing to 2.4 min.", "r²SCAN single point, 4 runs (18 k-points, cell with vacuum): from 16 s to 35 s (both of those: 42 atoms) on 16 vCPUs (AMD EPYC), summing to 1.8 min.", "r²SCAN single point with band energies, 2 runs (42 atoms, 18 k-points, cell with vacuum): 48 s (bands at 26 k-points) and 97 s (bands at 32 k-points) on 16 vCPUs (AMD EPYC).", "r²SCAN single point with band energies, 3 runs: from 4 s (6 atoms, 64 k-points, bands at 1 k-point) to 22 s (18 atoms, 36 k-points, bands at 16 k-points, cell with vacuum) on 4 vCPUs (AMD EPYC), summing to 31 s.", "HSE06 single point with band energies (6 atoms, 64 k-points, bands at 1 k-point): 8 s on 16 vCPUs (AMD EPYC).", "HSE06 single point, 3 runs (cell with vacuum): from 16 s (12 atoms, 16 k-points) to 49 s (30 atoms, 8 k-points) on 16 vCPUs (AMD EPYC), summing to 96 s.", "Together these used 3.9 vCPU-hours.", "These runs were for 3 cuts of its faces together."]}}